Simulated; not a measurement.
{"formula": "NH4LiSO4", "space_group": "Pna2_1", "property": "surface energy and band edges", "of": {"face": "(1 1 0)", "termination": "O, with 2 H at 0.36 Å beneath it as cut"}, "method": {"name": "r²SCAN on a slab, with HSE06 for the band edges that are marked so", "program": "dft", "known_error": "In our tests on ten faces, ionisation energies were on average 0.4 eV off in HSE06 and 0.8 in r²SCAN, and up to 1.1 and 1.7 too low (MgO), and seven faces' affinities 0.3 and 0.4 eV off on average, and up to 0.9 and 1.2; the surface energy is untested."}, "notes": ["The band edges are the crystal's own, and leave out the face's states in the gap.", "The cut parts a slightly buckled plane of atoms, and a face that ends in the whole plane can have very different values.", "The cut breaks 3.0 Li–O (1.90 Å) bonds per nm², besides 9.0 H···O (1.79 to 2.11 Å) hydrogen bonds, for the two new faces together.", "The slab is bare and stoichiometric. A learned potential (PET-OMat) chose its cut and starting positions, from which r²SCAN relaxed it, with its middle held. A reconstruction may have been missed.", "The remaining notes are on the crystal's structure and ground state.", "The gap in r²SCAN is typically 20 to 30% too narrow, by our tests."], "caution": "Some of these results are doubtful; see the notes after them.", "structure": {"cell": {"a": 8.744, "b": 9.087, "c": 5.27}, "sites": [["Li", "4a", 0.1827, 0.0876, 0], ["N", "4a", 0.0037, 0.279, 0.4853], ["H", "4a", 0.0089, 0.8229, 0.9063], ["H", "4a", 0.0305, 0.2682, 0.6732], ["H", "4a", 0.093, 0.333, 0.3957], ["H", "4a", 0.0961, 0.6615, 0.9604], ["S", "4a", 0.203, 0.919, 0.4974], ["O", "4a", 0.035, 0.9091, 0.4973], ["O", "4a", 0.2303, 0.2825, 0.8949], ["O", "4a", 0.2422, 0.4426, 0.2619], ["O", "4a", 0.2479, 0.5461, 0.8393]], "relaxed_in": "r²SCAN", "starting_structure": "a calculated one from the Materials Project", "slab": {"atoms": 132, "thickness_A": 18.9, "surface_cell": {"a": 5.27, "b": 12.61, "gamma": 90.0}}}, "values": {"surface_energy_J_per_m2": 0.32, "ionisation_energy_eV": 6.81, "electron_affinity_eV": 0.85, "ionisation_energy_hse06_eV": 7.68, "electron_affinity_hse06_eV": 0.51, "gap_at_face_eV": 5.42, "filled_surface_states_above_valence_top_eV": 0.39, "empty_surface_states_below_conduction_bottom_eV": 0.16, "tensile_surface_stress_averaged_over_directions_N_per_m": 0.0, "outer_atoms_move_out_from_slab_middle_A": {"O": -0.27}}, "ground_state": {"method": "r²SCAN", "program": "dft", "energy_above_hull_meV_per_atom": 0, "magnetic_order": "none"}, "notes_on_the_results": {"notes": ["Relaxing moves H atoms by up to 1.3 Å, so the values are of a face that has rearranged, and may no longer end as it was cut.", "The lowest of the face's empty states lies only 1.00 eV under the vacuum level, and so may reach well outside the face.", "Another cut of this face, which the learned potential puts about as low or lower, wasn't calculated to the end or failed a check."]}, "run_times": {"this_property": ["The learned potential PET-OMat, first guess at the structure, which DFT may not use (44 atoms): 18 s on 4 vCPUs (AMD EPYC).", "The learned potential PET-OMat, screening and relaxations of candidate slabs, 4 runs: from 4.0 min (at most 128 atoms, 1 face) to 20 min (at most 200 atoms, 9 faces) on 16 vCPUs (AMD EPYC), summing to 37 min.", "r²SCAN relaxation in a fixed cell, 6 runs (8 k-points, cell with vacuum): from 38 s (88 atoms, 7 steps) to 2.2 min (132 atoms, 9 steps) on 16 vCPUs, summing to 8.7 min.", "r²SCAN single point, 8 runs (cell with vacuum): from 9 s (88 atoms, 3 k-points) to 59 s (132 atoms, 8 k-points) on 16 vCPUs, summing to 4.0 min.", "r²SCAN single point, 3 runs (44 atoms): from 31 s to 37 s (both of those: 36 k-points) on 4 vCPUs (Intel Xeon), summing to 1.7 min.", "r²SCAN single point with band energies, 2 runs (132 atoms, cell with vacuum): 82 s (8 k-points, bands at 18 k-points) and 2.6 min (12 k-points, bands at 29 k-points) on 16 vCPUs (Intel Xeon).", "r²SCAN single point with band energies, 2 runs (44 atoms, bands at 1 k-point): 21 s (16 k-points) and 24 s (18 k-points) on 4 vCPUs (Intel Xeon).", "HSE06 single point, 3 runs: from 35 s (44 atoms, 18 k-points) to 2.3 min (88 atoms, 6 k-points, cell with vacuum) on 16 vCPUs, summing to 4.3 min.", "Together these used 16 vCPU-hours.", "These runs were for 4 cuts of its faces together."]}}